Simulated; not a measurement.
{"formula": "SrGaSbO5", "space_group": "C2/c", "property": "phonon spectrum", "method": {"name": "harmonic phonons by finite displacements in r²SCAN", "program": "The DFT code for the forces and phonopy 4.13 for the interpolation, with our own scripts for the force constants and sums", "known_error": "In our tests of r²SCAN on insulators without moments, the highest optical frequency at Γ, without any longitudinal shift, was typically 1.3% from the measured one (91 crystals) and the entropy at 298 K 1.2% (62), with nine in ten within about 6 and 4%, but one soft polar mode was 30% too low."}, "notes": ["The force constants are from frozen waves at 6 distinct wavevectors, on a superlattice that is at least 11 Å across.", "The LO–TO splitting is from Born charges and ε∞ found by perturbation theory with r²SCAN.", "The sums over the modes are given whether or not the crystal survives to each temperature, and leave out anharmonicity and thermal expansion.", "An instability between the calculated wavevectors could be missed, as could a weak one to a uniform strain.", "The Debye temperature is that of a Debye spectrum with the same mean frequency, and can lie far from the usual one, which rests on the sound waves.", "The dispersion's lines are in the reciprocal axes of the conventional cell, and run from Γ up to the wave that doubles the primitive cell. A point with * is interpolated, which is least sure for the lowest branches, and can make a real mode imaginary. At ζ = 0 the longitudinal modes have their shift for that direction.", "Wavevectors q are in the reciprocal axes of the conventional cell. After ≡ comes the shortest equivalent one.", "The values leave out spin–orbit coupling.", "The remaining notes are on the crystal's structure and ground state.", "The gap in r²SCAN is typically 20 to 30% too narrow, by our tests."], "structure": {"cell": {"a": 6.868, "b": 9.275, "c": 7.376, "beta": 113.97}, "sites": [["Sr", "4e", 0, 0.3346, 0.25], ["Ga", "4e", 0, 0.6893, 0.25], ["Sb", "4a", 0, 0, 0], ["O", "4e", 0, 0.0699, 0.25], ["O", "8f", 0.0993, 0.1987, 0.5994], ["O", "8f", 0.1979, 0.4389, 0.9188]], "relaxed_in": "r²SCAN", "starting_structure": "a calculated one from the Alexandria database"}, "values": {"has_imaginary_modes": false, "highest_frequency_cm-1": 830, "optical_frequencies_at_gamma_cm-1": [60, 70, 87, 134, 141, 151, 154, 171, 203, 207, 212, 213, 221, 222, 244, 251, 264, 268, 279, 290, 312, 315, 323, 365, 385, 392, 399, 403, 421, 445, 463, 465, 488, 492, 501, 616, 631, 642, 643, 664, 679, 766, 771, 772, 826], "frequencies_at_zone_boundary_cm-1": {"q = (1/2, 1/2, 0)": [41, 71, 76, 102, 110, 121, 123, 150, 157, 160, 164, 178, 190, 203, 206, 217, 230, 239, 261, 261, 278, 280, 297, 307, 320, 351, 352, 368, 372, 398, 418, 434, 446, 461, 486, 489, 507, 541, 625, 636, 648, 670, 686, 734, 762, 765, 782, 826], "q = (1, 0, 0) ≡ (0, 1, 0)": [42, 55, 85, 111, 118, 127, 134, 141, 158, 163, 169, 191, 208, 208, 211, 222, 232, 234, 262, 263, 264, 274, 293, 300, 326, 337, 371, 375, 379, 394, 408, 414, 451, 480, 495, 500, 502, 535, 624, 638, 658, 665, 692, 744, 766, 771, 771, 820], "q = (1/2, 1/2, 1/2)": [48, 72, 92, 99, 112, 120, 136, 140, 155, 164, 173, 179, 186, 210, 222, 222, 231, 242, 247, 254, 259, 276, 316, 322, 330, 336, 342, 362, 375, 391, 425, 426, 452, 454, 485, 499, 501, 536, 626, 649, 654, 664, 676, 699, 758, 761, 815, 826], "q = (0, 0, 1/2)": [59, 59, 80, 80, 107, 107, 128, 128, 168, 168, 183, 183, 209, 209, 213, 213, 225, 225, 242, 242, 284, 284, 307, 307, 358, 358, 365, 365, 405, 405, 421, 421, 445, 445, 470, 470, 505, 505, 627, 627, 652, 652, 696, 696, 765, 765, 828, 828], "q = (1, 0, 1/2) ≡ (0, 1, 1/2)": [72, 72, 111, 111, 117, 117, 150, 150, 163, 163, 171, 171, 188, 188, 216, 216, 245, 245, 261, 261, 271, 271, 310, 310, 335, 335, 364, 364, 390, 390, 400, 400, 464, 464, 489, 489, 520, 520, 649, 649, 662, 662, 692, 692, 756, 756, 818, 818]}, "dispersion_cm-1": {"(ζ, 0, 0)": {"ζ = 0": [0, 0, 0, 60, 72, 87, 134, 141, 151, 154, 175, 203, 207, 213, 217, 222, 225, 244, 251, 264, 268, 281, 297, 312, 315, 365, 367, 385, 396, 399, 403, 421, 445, 463, 488, 492, 501, 517, 616, 631, 642, 660, 664, 756, 766, 772, 778, 826], "ζ = 1/2*": [45, 64, 84, 87, 99, 136, 137, 147, 148, 161, 169, 178, 194, 204, 209, 224, 225, 241, 247, 266, 274, 283, 300, 306, 313, 352, 355, 373, 374, 391, 420, 430, 451, 454, 486, 489, 522, 530, 626, 648, 656, 660, 673, 748, 756, 763, 780, 826], "ζ = 1": [42, 55, 85, 111, 118, 127, 134, 141, 158, 163, 169, 191, 208, 208, 211, 222, 232, 234, 262, 263, 264, 274, 293, 300, 326, 337, 371, 375, 379, 394, 408, 414, 451, 480, 495, 500, 502, 535, 624, 638, 658, 665, 692, 744, 766, 771, 771, 820]}, "(0, ζ, 0)": {"ζ = 0": [0, 0, 0, 60, 70, 87, 134, 141, 151, 154, 171, 203, 208, 212, 213, 221, 222, 251, 251, 268, 273, 279, 290, 315, 323, 332, 365, 392, 399, 402, 403, 426, 445, 465, 484, 488, 501, 531, 616, 631, 642, 643, 679, 761, 768, 771, 772, 826], "ζ = 1/2*": [29, 43, 64, 81, 115, 118, 133, 138, 155, 156, 170, 180, 192, 214, 220, 223, 230, 243, 248, 258, 284, 285, 290, 309, 329, 331, 371, 376, 391, 394, 408, 416, 458, 468, 486, 497, 505, 531, 624, 627, 651, 665, 674, 757, 762, 771, 775, 823], "ζ = 1": [42, 55, 85, 111, 118, 127, 134, 141, 158, 163, 169, 191, 208, 208, 211, 222, 232, 234, 262, 263, 264, 274, 293, 300, 326, 337, 371, 375, 379, 394, 408, 414, 451, 480, 495, 500, 502, 535, 624, 638, 658, 665, 692, 744, 766, 771, 771, 820]}, "(0, 0, ζ)": {"ζ = 0": [0, 0, 0, 60, 81, 87, 134, 142, 151, 154, 171, 203, 207, 212, 213, 222, 222, 244, 251, 264, 268, 282, 310, 312, 315, 365, 376, 385, 399, 403, 421, 422, 445, 463, 467, 488, 492, 501, 616, 631, 642, 644, 664, 737, 766, 772, 821, 826], "ζ = 1/4*": [29, 45, 69, 72, 90, 104, 115, 138, 159, 163, 176, 194, 208, 210, 212, 220, 223, 236, 246, 253, 277, 283, 308, 310, 330, 364, 371, 379, 402, 404, 421, 422, 444, 456, 467, 477, 501, 504, 619, 636, 644, 648, 667, 727, 766, 767, 824, 827], "ζ = 1/2": [59, 59, 80, 80, 107, 107, 128, 128, 168, 168, 183, 183, 209, 209, 213, 213, 225, 225, 242, 242, 284, 284, 307, 307, 358, 358, 365, 365, 405, 405, 421, 421, 445, 445, 470, 470, 505, 505, 627, 627, 652, 652, 696, 696, 765, 765, 828, 828]}}, "density_of_states": {"bin_width_cm-1": 50, "percent_of_modes": [1, 7, 9, 10, 12, 8, 7, 8, 6, 7, 4, 0, 5, 6, 2, 5, 3]}, "mean_frequency_cm-1": 365, "mean_frequency_by_element_cm-1": {"Sr": 140, "Ga": 254, "Sb": 247, "O": 456}, "debye_temperature_of_the_mean_frequency_K": 700, "widest_gap_cm-1": 75, "branch_groups": [{"branches": 32, "range_cm-1": [0, 434], "kinetic_energy_percent": {"O": 48, "Sr": 19, "Sb": 17, "Ga": 17}}, {"branches": 6, "range_cm-1": [442, 541], "kinetic_energy_percent": {"O": 89}}, {"branches": 10, "range_cm-1": [616, 830], "kinetic_energy_percent": {"O": 94}}], "zero_point_energy_meV_per_atom": 67.9, "vibrational_free_energy_meV_per_atom": {"50 K": 68, "100 K": 66, "200 K": 57, "298 K": 40, "600 K": -47, "1000 K": -218}, "vibrational_entropy_J_per_K_mol_atoms": {"50 K": 1.4, "100 K": 5.1, "200 K": 13.0, "298 K": 19.8, "600 K": 34.6, "1000 K": 46.7}, "isochoric_heat_capacity_J_per_K_mol_atoms": {"50 K": 3.0, "100 K": 7.9, "200 K": 15.0, "298 K": 18.9, "600 K": 23.0, "1000 K": 24.2}, "isochoric_specific_heat_at_298_K_J_per_g_K": 0.42, "mean_on_site_force_constant_N_per_m": {"Sr": 132, "Ga": 360, "Sb": 595, "O": 235}, "rms_displacement_along_one_axis_at_298_K_Å": {"Sr": 0.101, "Ga": 0.069, "Sb": 0.059, "O": 0.087}, "rms_displacement_along_one_axis_at_0_K_Å": {"Sr": 0.043, "Ga": 0.036, "Sb": 0.029, "O": 0.056}, "rms_displacement_by_axis_at_298_K_Å": {"Sr": {"a": 0.107, "b": 0.07, "c": 0.141}, "Ga": {"a": 0.069, "b": 0.064, "c": 0.073}, "Sb": {"a": 0.062, "b": 0.059, "c": 0.06}, "O": {"a": 0.09, "b": 0.079, "c": 0.094}}}, "ground_state": {"method": "r²SCAN", "program": "dft", "energy_above_hull_meV_per_atom": 0, "magnetic_order": "none"}, "notes_on_the_results": {"notes": ["The optical frequencies at Γ are without the shift of the longitudinal modes, which takes none above the highest.", "The zone's boundary is listed only where a wave doubles the cell. The softest mode there has 59% of its kinetic energy on Sr, 19% on Sb, 11% on O and 10% on Ga, and moves the atoms mostly along c. Sr moves furthest."]}, "run_times": {"this_property": ["r²SCAN single point (16 atoms, 96 k-points): 20 s on 4 vCPUs (AMD EPYC).", "r²SCAN single point, 121 runs: from 8 s (16 atoms, 96 k-points) to 24 s (32 atoms, 48 k-points) on 16 vCPUs (AMD EPYC), summing to 35 min.", "r²SCAN DFPT permittivity and Born charges with their ground state (16 atoms, 45 k-points, further k-points of its own for the field's response): 19 s on 16 vCPUs (AMD EPYC).", "phonopy, phonon spectrum and thermal properties from given force constants (16 atoms): 5 s on 4 vCPUs (AMD EPYC).", "phonopy, phonon density of states from given force constants (16 atoms): 3 s on 4 vCPUs (AMD EPYC).", "phonopy, phonon dispersion from given force constants (16 atoms): 2 s on 4 vCPUs (AMD EPYC).", "Together these used 9.3 vCPU-hours."]}}